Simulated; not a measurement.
{"formula": "FrGdS4", "space_group": "P4/nbm", "property": "relaxed structure and formation energy", "method": {"name": "r²SCAN+rVV10", "program": "dft", "known_error": "On compounds with a large volume per atom in our tests, it missed measured formation enthalpies by 0.06 eV per atom and volumes by 1.7% on average."}, "notes": ["DFT took every step of the relaxation. No distortion of lower symmetry was looked for, except any that an order of spins or orbitals brings, so the crystal may be unstable against one.", "The values with spin–orbit coupling rest on a further run, with no atom moved and the spins started along c. All the others leave it out.", "The hull is built from a list of measured and predicted phases of these elements, in the same method. Most of those were relaxed by a learned potential and then loosely by DFT, which in a few left the potential's cell as it was.", "Our list of phases has no other structure of this formula, so none was compared.", "Nearly all the compounds of Fr from which the hull is built are copies of like elements' compounds, so a missing competing phase is likelier than usual.", "Francium has no stable isotope, so this crystal is radioactive.", "The gap in r²SCAN+rVV10 is typically 20 to 30% too narrow, by our tests.", "r²SCAN+rVV10 can choose the wrong magnetic order, or give one to a crystal that really has none."], "structure": {"origin_choice": 2, "cell": {"a": 5.989, "c": 8.753}, "sites": [["Fr", "2a", 0.25, 0.25, 0], ["Gd", "2b", 0.25, 0.25, 0.5], ["S", "8m", 0.1258, 0.8742, 0.3142]], "relaxed_in": "r²SCAN+rVV10", "before_relaxation": {"source": "a guess, made by putting other elements into another crystal's structure, with its cell estimated from like compounds, by learned potentials and a fit to DFT's volumes", "space_group": "P4/nbm", "origin_choice": 2, "cell": {"a": 6.101, "c": 8.671}, "sites": [["Fr", "2a", 0.25, 0.25, 0], ["Gd", "2b", 0.25, 0.25, 0.5], ["S", "8m", 0.1273, 0.8727, 0.3106]]}}, "values": {"formation_energy_eV_per_atom": -1.426, "energy_above_hull_meV_per_atom": 8, "band_gap_eV": 1.43, "gap_is_direct": false, "least_direct_gap_eV": 1.52, "density_g_per_cm3": 5.38, "volume_Å3_per_atom": 26.17, "magnetic_order": "antiferromagnetic", "kind_of_order_is_decided_in_this_method": true, "net_moment_μB_per_formula_unit": 0.0, "formation_energy_with_spin_orbit_eV_per_atom": -1.427, "band_gap_with_spin_orbit_eV": 1.43, "dimensions_of_bonding": 3, "is_polar": false, "nearest_neighbours_Å": {"S–S": 2.1, "Gd–S": 2.87, "Fr–S": 3.63}, "neighbours": {"Fr": "8 S at 3.63 Å", "Gd": "8 S at 2.87 Å [GdS₈ square antiprism]", "S": "1 S at 2.10 Å, 2 Gd at 2.87 Å and 2 Fr at 3.63 Å"}, "lowest_mixture_of_other_formulas": [{"formula": "Fr2S5", "space_group": "P2_12_12_1", "share_of_atoms": 0.486, "formation_energy_eV_per_atom": -0.735, "structure_is_by_analogy": true}, {"formula": "Gd10S19", "space_group": "P4_2/n", "share_of_atoms": 0.403, "formation_energy_eV_per_atom": -2.096, "structure_is_from": "the Materials Project"}, {"formula": "FrGdS2", "space_group": "P6_3/mmc", "share_of_atoms": 0.111, "formation_energy_eV_per_atom": -2.09, "structure_is_by_analogy": true}], "energy_above_that_mixture_meV_per_atom": 8}, "notes_on_the_results": {"notes": ["Through its 8 S, Gd shares edges with 4 Gd. That count leaves out Fr.", "The formation energy is relative to bcc Fr (a calculated form, as the solid has never been made), ferromagnetic hcp Gd and orthorhombic S₈.", "The relaxed crystal is itself among the listed phases, one built by analogy with a form of CsGdTe₄.", "The band gap is indirect, from Γ to a point near k = (0.29, 0.29, 0). The least direct gap lies at Γ. Here k is in the reciprocal axes of the conventional cell."]}, "run_times": {"relaxation_and_ground_state": ["r²SCAN+rVV10 single point, 6 runs (spin-polarised): from 45 s (12 atoms, 36 k-points, light settings) to 79 s (24 atoms, 18 k-points, light settings) on 4 vCPUs (Intel Xeon), summing to 6.1 min.", "r²SCAN+rVV10 single point, 6 runs (spin-polarised): from 15 s to 34 s (both of those: 24 atoms, 16 k-points, light settings) on 16 vCPUs, summing to 2.6 min.", "r²SCAN+rVV10 relaxation (12 atoms, 36 k-points, spin-polarised, 6 steps): 41 s on 16 vCPUs (AMD EPYC).", "r²SCAN+rVV10 single point with band energies, 2 runs (12 atoms, 150 k-points, spin-polarised): 21 s (bands at 17 k-points) and 86 s (bands at 65 k-points) on 16 vCPUs.", "r²SCAN+rVV10 single point with band energies (12 atoms, 36 k-points, bands at 12 k-points, spin-polarised): 1.9 min on 4 vCPUs (Intel Xeon).", "r²SCAN+rVV10+SOC single point with band energies (12 atoms, 36 k-points, bands at 12 k-points): 2.0 min on 16 vCPUs (Intel Xeon).", "Together these used 2.4 vCPU-hours."]}}